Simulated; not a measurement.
{"formula": "C11H10ClN3O", "space_group": "P-1", "property": "orbital make-up of the electronic states", "method": {"name": "r²SCAN+rVV10, with Löwdin's projections of the states", "program": "our DFT code", "known_error": "In our tests on 61 crystals, our DFT code and VASP agreed within 0.05 eV on a centre and 1 point on a share nine times in ten, but another choice of orbitals often changes a share by 10 to 60% of itself, and typically moves a centre by 0.1 eV, or by 0.3 for an early metal's d and 0.7 for a metal's p."}, "notes": ["Our DFT code projects the states on free atoms' orbitals, made orthogonal by Löwdin's method, and our own script averages over energy, so counts and shares are approximate.", "A shell's centre is the mean energy of the middle 80% of its filled states, over all its element's atoms, and its marks are the means around their 10% and 90% points. Its count includes its share of the bonds, so a formally empty shell has one too.", "What a shell has below the lowest energy that is counted, as in the 2s bands of N, O and F, is left out, so its count can be short.", "Energies are from the valence-band top, and states are counted down to −12 eV. A shell may have gaps between its marks, so its centre is a mean and needn't be a level. Weight in a distant band can pull a mark far out, and the centre too.", "The shares of the highest filled and the lowest empty state are means over any states that are degenerate with them. Those within 0.3 eV can differ, since a flatter band nearby can outweigh that state.", "The rest of the states lies in shells that aren't named, such as most elements' outer s, or in no orbital, as between the atoms.", "The remaining notes are on the crystal's structure and ground state.", "In a crystal of molecules, the gap in r²SCAN+rVV10 was typically 35 to 45% narrower than by G₀W₀ in our tests."], "values": {"filled_shells": {"C 2p": {"electrons_per_atom": 2.8, "centre_eV": -4.71, "lower_mark_eV": -9.2, "upper_mark_eV": -0.8}, "H 1s": {"electrons_per_atom": 0.7, "centre_eV": -4.98, "lower_mark_eV": -9.0, "upper_mark_eV": -3.0}, "O 2p": {"electrons_per_atom": 4.6, "centre_eV": -2.91, "lower_mark_eV": -6.2, "upper_mark_eV": -0.1}, "N 2p": {"electrons_per_atom": 3.1, "centre_eV": -4.4, "lower_mark_eV": -10.0, "upper_mark_eV": -0.9}, "Cl 3p": {"electrons_per_atom": 5.1, "centre_eV": -2.86, "lower_mark_eV": -6.3, "upper_mark_eV": -1.0}}, "shares_within_0.3_eV_of_the_valence_band_top_percent": {"O 2p": 46, "C 2p": 36, "Cl 3p": 7, "N 2p": 6, "H 1s": 1, "the rest": 3}, "shares_within_0.3_eV_of_the_conduction_band_bottom_percent": {"C 2p": 64, "O 2p": 18, "N 2p": 8, "H 1s": 6, "Cl 3p": 1, "the rest": 4}, "shares_of_the_highest_filled_state_percent": {"C 2p": 63, "Cl 3p": 21, "N 2p": 9, "O 2p": 5, "H 1s": 1, "the rest": 2}, "shares_of_the_lowest_empty_state_percent": {"C 2p": 71, "O 2p": 14, "H 1s": 5, "N 2p": 5, "Cl 3p": 1, "the rest": 4}}, "structure": {"cell": {"a": 5.359, "b": 6.518, "c": 14.823, "alpha": 85.07, "beta": 79.57, "gamma": 89.37}, "sites": [["C", "2i", -0.0053, 0.125, 0.3429], ["C", "2i", 0.1534, 0.7014, 0.6689], ["C", "2i", 0.1766, 0.0854, 0.4052], ["C", "2i", 0.2103, 0.5208, 0.615], ["C", "2i", 0.2757, 0.4387, 0.1123], ["C", "2i", 0.324, 0.8889, 0.3977], ["C", "2i", 0.3402, 0.3956, 0.8111], ["C", "2i", 0.337, 0.647, 0.0966], ["C", "2i", 0.4016, 0.6038, 0.7942], ["C", "2i", 0.408, 0.3128, 0.1673], ["C", "2i", 0.4725, 0.2693, 0.8659], ["H", "2i", 0.1046, 0.3839, 0.6483], ["H", "2i", 0.1292, 0.3752, 0.0811], ["H", "2i", 0.1593, 0.553, 0.5476], ["H", "2i", 0.1861, 0.3308, 0.7845], ["H", "2i", 0.1931, 0.7581, 0.4136], ["H", "2i", 0.3644, 0.1502, 0.1797], ["H", "2i", 0.412, 0.4842, 0.6068], ["H", "2i", 0.4226, 0.8788, 0.3269], ["H", "2i", 0.4207, 0.1086, 0.8807], ["H", "2i", 0.4593, 0.8801, 0.4446], ["O", "2i", 0.2104, 0.2118, 0.4585], ["N", "2i", 0.0304, 0.0041, 0.7227], ["N", "2i", 0.1785, 0.9222, 0.7752], ["N", "2i", 0.2558, 0.7362, 0.7432], ["Cl", "2i", 0.177, 0.8068, 0.0269]], "relaxed_in": "r²SCAN+rVV10", "starting_structure": "a measured one from the Crystallography Open Database"}, "ground_state": {"method": "r²SCAN+rVV10", "program": "our DFT code", "energy_above_hull_meV_per_atom": 303, "magnetic_order": "none"}, "notes_on_the_results": {"notes": ["The remaining notes are on the crystal's structure and ground state.", "Its volume ends 6% smaller than in the measured structure from which it began. The calculation leaves out thermal and zero-point expansion."]}, "run_times": {"this_property": ["Our DFT code, r²SCAN+rVV10 single point with density of states (52 atoms, 60 k-points, 396-point k-mesh for the density of states): 2.2 min on 16 vCPUs (AMD EPYC)."]}}